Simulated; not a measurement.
{"formula": "Ag2BiSbSe4", "space_group": "Imma", "property": "band gap", "method": {"name": "HSE06, without phonons or spin–orbit coupling, but for the values that name the coupling", "program": "dft", "known_error": "In our tests on 80 compounds of Cu or Ag, HSE06 missed the measured gap by 0.35 eV on average, and was usually too narrow."}, "notes": ["HSE06's band edges were sought on its k-mesh, at points where the ground state's bands lie at or near their edges, and where its own levels pointed to a narrower gap. So a place that symmetry doesn't fix is usually taken from those bands, and is only rough.", "The change that spin–orbit coupling makes to the gap is from HSE06 made self-consistent with it.", "Coordinates of k are in the reciprocal axes of the conventional cell."], "structure": {"cell": {"a": 8.181, "b": 8.224, "c": 11.604}, "sites": [["Ag", "4a", 0, 0, 0], ["Ag", "4c", 0.25, 0.25, 0.25], ["Bi", "4b", 0, 0, 0.5], ["Sb", "4d", 0.25, 0.25, 0.75], ["Se", "8h", 0, 0.0015, 0.246], ["Se", "8i", 0.2419, 0.25, 0.0007]], "relaxed_in": "r²SCAN", "starting_structure": "a calculated one from the Alexandria database"}, "values": {"band_gap_eV": 0.66, "gap_type": "indirect", "valence_top_at": "near k = (0, 0.08, 1)", "conduction_bottom_at": "near k = (0.4, 0, 0.4)", "least_direct_gap_eV": 1.49, "least_direct_gap_at": "near k = (0.4, 0, 0.4)", "band_gap_with_spin_orbit_eV": 0.55, "least_direct_gap_with_spin_orbit_eV": 1.35}, "ground_state": {"method": "r²SCAN", "program": "dft", "energy_above_hull_meV_per_atom": 18, "band_gap_eV": 0.39, "band_gap_with_spin_orbit_eV": 0.31, "magnetic_order": "none"}, "run_times": {"this_property": ["HSE06 single point with band energies, 2 runs (16 atoms): 14 s (2×2×2 k-mesh, bands at 2 k-points) and 57 s (48 k-points, bands at 10 k-points) on 16 vCPUs (AMD EPYC).", "HSE06 single point (16 atoms, 48 k-points): 36 s on 16 vCPUs (AMD EPYC).", "HSE06+SOC single point with band energies (16 atoms, 2×2×2 k-mesh, bands at 2 k-points): 58 s on 32 vCPUs (AMD EPYC).", "Together these used 59 vCPU-minutes."]}}